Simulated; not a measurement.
{"formula": "WMoSe2S2", "space_group": "P-6m2", "property": "refractive index and optical absorption", "method": {"name": "r²SCAN+rVV10 by independent particles, moved to HSE06's gap, without excitons, local fields, phonons or spin–orbit coupling", "program": "dft", "known_error": "In our tests on 54 crystals with direct gaps over 1.2 eV, it missed the refractive index measured below the gap by 3% on average, while Abbe numbers were about a quarter too high, and absorption near the edge was often only half the measured."}, "notes": ["Local fields would lower the index and the absorption most for light polarised perpendicular to its layers. In our tests on four layered semiconductors, that index less the one within the layers was 0.2 to 0.6 too high, so a large birefringence may be half the real one, and a small one many times too small or of the wrong sign. If p, d or f levels of W form a band edge, spin–orbit coupling mixes them, which can brighten a weak or forbidden transition, though not one that parity forbids, and can shrink the spread between polarisations.", "The onsets share the error of HSE06's gap. In our tests on 150 semiconductors to which it gave 1 to 4 eV, HSE06 missed the measured gap by 0.3 eV on average, and was up to about 1 eV too narrow in ionic ones."], "caution": "Some of these results are doubtful; see the notes after them.", "values": {"refractive_index_at_long_wavelengths": 3.46, "electronic_permittivity": 12.1, "refractive_index_at_589_nm": 4.44, "refractive_index_at_589_nm_by_polarisation": {"across c": 5.05, "along c": 3.22}, "birefringence_at_long_wavelengths": 0.741, "birefringence_at_589_nm": 1.83, "abbe_number": null, "onset_of_direct_absorption_at_1_per_μm_eV": 2.01, "onset_above_band_gap_eV": 0.75, "onset_of_direct_absorption_at_10_per_μm_eV": 2.14, "direct_absorption_at_589_nm_per_μm": 6.8, "efficiency_of_an_ideal_solar_cell_0.5_μm_thick_by_direct_absorption_percent": 13.7}, "structure": {"cell": {"a": 3.232, "c": 12.814}, "sites": [["W", "1a", 0, 0, 0], ["Mo", "1d", "1/3", "2/3", 0.5], ["Se", "2g", 0, 0, 0.3687], ["S", "2h", "1/3", "2/3", 0.1204]], "relaxed_in": "r²SCAN+rVV10", "starting_structure": "a calculated one from the Alexandria database"}, "ground_state": {"method": "r²SCAN+rVV10", "program": "dft", "energy_above_hull_meV_per_atom": 13, "magnetic_order": "none"}, "notes_on_the_results": {"notes": ["Every transition is moved up by 0.30 eV, which makes the least direct gap 1.47 eV, as in HSE06. The band gap in HSE06 is 1.26 eV, and without phonons nothing is absorbed between the two.", "The transition across r²SCAN+rVV10's least direct gap, at K, is weak: its Kane energy 2|p|²/m is 0.07 eV, as a mean over polarisations (0.10 across c and 0.00 along c). The first transition at that point whose mean Kane energy is 1 eV or more lies 0.57 eV higher.", "Direct absorption that is under 1 per μm, but can still matter in a thick piece, begins at the least direct gap of 1.47 eV.", "Some polarisation reaches 1 per μm at 2.00 eV, and at 2.61 eV all of them do, a spread of 0.61 eV. By axis, it is first reached at 2.00 eV across c and 2.61 eV along c.", "Up to 8 eV, the mean ε₂, smoothed by 0.1 eV, has peaks of 16 at 3.7 eV and 14 at 5.4 eV.", "Light of 589 nm lies above the direct gap, so the index there is the real part of a complex one, which we haven't tested and which can change fast with the wavelength. The mean index rises by 0.3718 from 656 to 486 nm, for an Abbe number of 9.3, which doesn't count, since the crystal absorbs at or near those wavelengths.", "The mean indices, the absorption, its onsets and the efficiency are from n and k averaged over the three principal polarisations, whose permittivities are the eigenvalues of the complex tensor. The electronic permittivity is the mean of those eigenvalues in the static limit, and so needn't be the mean index squared. At 589 nm the three polarisations have indices of 3.22, 5.05 and 5.05, and coefficients 4πk/λ of 0.04, 10 and 10 per μm. Where the polarisations differ much, a real film or powder can be far from their mean, depending on its grains' size and orientation.", "Sunlight (AM1.5G) offers 37.1 mA/cm² above the band gap of 1.26 eV, of which a film 500 nm thick on a mirror, with no reflection at its front, absorbs 15.9 by direct transitions. With only the radiative loss of a perfect absorber with that gap, a film's efficiency would be 13.7%.", "Spin–orbit coupling, which is left out, narrows the least direct gap by 0.15 eV, and may move the onsets by as much.", "The remaining notes are on the crystal's structure and ground state.", "At its size, the gap in r²SCAN+rVV10 is typically 20 to 40% too narrow, by our tests, and can be under half the real one."]}, "run_times": {"this_property": ["HSE06 single point with band energies (6 atoms, 243 k-points, bands at 4 k-points): 18 s on 16 vCPUs (AMD EPYC).", "HSE06 single point (6 atoms, 243 k-points): 18 s on 16 vCPUs (AMD EPYC).", "r²SCAN+rVV10 single point with independent-particle optics (6 atoms, 363 k-points, 70 bands, k·p interpolation between the k-points): 31 s on 4 vCPUs (AMD EPYC).", "r²SCAN+rVV10 single point with independent-particle optics (6 atoms, 363 k-points, 1 k-point for the optics, 20 empty bands): 16 s on 4 vCPUs (AMD EPYC).", "Together these used 13 vCPU-minutes."]}}